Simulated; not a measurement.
{"formula": "In2Ge2O7", "space_group": "C2/m", "property": "elastic stiffness", "method": {"name": "r²SCAN, from the stresses under strains of about 1% with the atoms relaxed, at 0 K", "program": "dft", "known_error": "In our tests of r²SCAN on semiconductors and insulators without moments, the bulk modulus was typically 6% from the measured one (167 crystals), and the shear modulus 4%, mostly too high (57)."}, "notes": ["The constants are the independent ones, in Voigt's notation, with x along a and y in the plane of a and b.", "The first three moduli are a polycrystal's, as Hill's means of Reuss's and Voigt's bounds, and they give the sound speeds and the Debye temperature. The hydrostatic bulk modulus is a single crystal's, in the limit of zero pressure. The minimum conductivity is Cahill's estimate of what vibrations alone would carry in the same solid fully disordered, at high temperature, and isn't the crystal's.", "An elastically stable crystal can still have unstable vibrations.", "The remaining notes are on the crystal's structure and ground state.", "The gap in r²SCAN is typically 20 to 30% too narrow, by our tests."], "values": {"bulk_modulus_GPa": 150, "shear_modulus_GPa": 53.8, "young_modulus_GPa": 144, "poisson_ratio": 0.34, "elastically_stable": true, "elastic_constants_GPa": {"C11": 239, "C12": 119, "C13": 121, "C22": 188, "C23": 122, "C33": 227, "C44": 70.5, "C55": 59.7, "C66": 50.4, "C15": 13.1, "C25": 24.9, "C35": 6.4, "C46": 5.0}, "density_g_per_cm3": 5.66, "hydrostatic_bulk_modulus_GPa": 147, "bulk_modulus_bounds_GPa": [147, 153], "shear_modulus_bounds_GPa": [52.1, 55.5], "universal_anisotropy_index": 0.37, "bulk_over_shear_modulus": 2.78, "young_moduli_along_x_y_z_GPa": [151, 99.7, 134], "linear_compressibilities_along_x_y_z_per_TPa": [1.74, 3.35, 1.73], "longitudinal_sound_speed_km_per_s": 6.26, "transverse_sound_speed_km_per_s": 3.08, "mean_sound_speed_km_per_s": 3.46, "debye_temperature_K": 439, "minimum_lattice_thermal_conductivity_W_per_m_K": 1.3}, "structure": {"cell": {"a": 6.7, "b": 8.825, "c": 4.944, "beta": 102.47}, "sites": [["In", "4g", 0, 0.3072, 0], ["Ge", "4i", 0.2338, 0, 0.407], ["O", "2c", 0, 0, 0.5], ["O", "4i", 0.4087, 0, 0.7269], ["O", "8j", 0.2399, 0.1654, 0.2116]], "relaxed_in": "r²SCAN", "starting_structure": "a measured one from the Crystallography Open Database"}, "ground_state": {"method": "r²SCAN", "program": "dft", "energy_above_hull_meV_per_atom": 0, "magnetic_order": "none"}, "run_times": {"this_property": ["r²SCAN relaxation in a fixed cell for the elastic constants, 9 runs (11 atoms, 144 k-points): from 7 s (1 step) to 32 s (5 steps) on 16 vCPUs, summing to 3.1 min."]}}